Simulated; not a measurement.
{"formula": "Mg4Se3S", "space_group": "Pmn2_1", "property": "point defect", "of": {"defect": "Se on S's site"}, "method": {"name": "DD-RSH-CAM supercell at one k-point, with the atoms held where r²SCAN+rVV10 left them after a search in PBEsol, and corrected for its size", "program": "VASP 6.6.1, with our DFT code for the band gap and the permittivities, and pydefect 0.10.1 for the correction", "known_error": "This sort of defect wasn't checked systematically, but donors' levels deeper than 0.1 eV were 0.4 eV from measured ones on average, and anion vacancies' 0.2 eV."}, "notes": ["Charges from +2 to −2 were calculated, in a supercell of 48 atoms whose images lie 9.8 Å apart. There, at one mean-value k-point, away from Γ, VASP relaxed 14 defect structures with PBEsol, and then, with r²SCAN+rVV10, the best at each charge that the defect held. A relaxation stops, often at its first step in the second functional, once it is predicted to gain under 4 meV more in the first or 8 meV in the second, and that gain is counted. One that runs out of steps may have up to 50 meV left. The size correction (after Kumagai and Oba) uses a static permittivity of 6.4 to 7.0 by axis.", "An electron that might trap itself beside it wasn't sought. Only the nearest neighbours are listed, so longer bonds may be left out.", "The remaining notes are on the crystal's structure and ground state.", "The gap in r²SCAN+rVV10 is typically 20 to 30% too narrow, by our tests."], "caution": "Some of these results are doubtful; see the notes after them.", "structure": {"cell": {"a": 8.323, "b": 7.207, "c": 6.699}, "sites": [["Mg", "2a", 0, 0.1541, 0], ["Mg", "2a", 0, 0.8302, 0.4823], ["Mg", "4b", 0.2429, 0.6712, 0.0006], ["Se", "2a", 0, 0.163, 0.6161], ["Se", "4b", 0.2492, 0.3322, 0.1167], ["S", "2a", 0, 0.8316, 0.1162]], "relaxed_in": "r²SCAN+rVV10", "starting_structure": "a calculated one from the Alexandria database"}, "values": {"host_band_gap_eV": 4.81, "stable_charges": null, "transition_levels": [{"charges": "+1/0", "above_valence_band_eV": null, "below_conduction_band_eV": null}]}, "ground_state": {"method": "r²SCAN+rVV10", "program": "our DFT code", "energy_above_hull_meV_per_atom": 29, "magnetic_order": "none"}, "notes_on_the_results": {"notes": ["VASP then ran DD-RSH-CAM on two of the defect's structures and on the perfect cell, with the atoms held. Those are the states that were stable in r²SCAN or might become so, and the hybrid hasn't tested any other charge. The valence-band top is the perfect cell's highest level, moved by r²SCAN's step from its k-point to the true top, and the gap of 4.8 eV is DD-RSH-CAM's by our DFT code. DD-RSH-CAM's share of exact exchange falls from 100% at short range to 24% at long range, which is the inverse of the crystal's electronic permittivity, and is half way between at 0.4 Å.", "The study in r²SCAN has these doubts. A hole traps itself beside it by 0.34 eV, and in the perfect crystal by 0.28 eV, so the defect hardly binds it, and the energy and levels at a charge of +1 aren't counted. The hybrid ran only on its structures, so a level beside a charge of +1 isn't settled here either.", "As the Fermi level rises through the gap, the defect's charge seems to go from +1 to 0. (+1/0) isn't settled, and came out 0.36 eV above the valence-band top and 4.45 eV below the conduction-band bottom. No negative state was found to be stable in the gap.", "Counting from the valence-band top, the study from r²SCAN+rVV10's energies, in HSE06's gap of 3.9 eV, has (+1/0) at 0.34 eV. That puts (+1/0) 3.52 eV below HSE06's conduction-band bottom. That study's energy at a charge of +1 isn't plain r²SCAN's, whose self-interaction tends to spread a carrier. The trapped hole's energy is taken from its orbital, as calculated in the same structure without that carrier. Not all of that study's levels are settled.", "At a charge of 0, it has 4 Mg at 2.55 Å, where S had 4 Mg at 2.45 Å. At a charge of +1, with one unpaired electron and 81% of the atoms' spin on one Se, it has 4 Mg at 2.52 to 2.55 Å, where S had 4 Mg at 2.45 Å, and one Mg atom has moved 1.1 Å away from the defect's site.", "With self-interaction taken out, the study in r²SCAN traps a hole 0.34 eV from the valence-band top, at a charge of +1. Methods can differ by half an eV or more on such a carrier, even on one structure.", "The remaining notes are on the crystal's structure and ground state.", "Learned potentials relaxed some other structures of this formula and put them higher, and DFT didn't calculate them, so one may still be lower."]}, "run_times": {"this_property": ["Our DFT code, r²SCAN DFPT permittivity and Born charges with their ground state (16 atoms, 24 k-points, further k-points of its own for the field's response): 23 s on 16 vCPUs (AMD EPYC).", "Our DFT code, RPA@r²SCAN dielectric matrix at one q-point with its ground state (16 atoms, 2 k-points, 1,676 empty bands, 150 eV screening cutoff): 72 s on 16 vCPUs (AMD EPYC).", "Our DFT code, DD-RSH-CAM single point (16 atoms, 3×3×3 k-mesh): 68 s on 16 vCPUs (AMD EPYC).", "Our DFT code, r²SCAN single point, 2 runs (16 atoms): 16 s (24 k-points) and 39 s (96 k-points) on 4 vCPUs (AMD EPYC).", "Our DFT code, r²SCAN single point with band energies (16 atoms, 24 k-points, bands at 72 k-points): 21 s on 16 vCPUs (AMD EPYC).", "Our DFT code, r²SCAN single point with band energies, 3 runs (16 atoms): from 16 s (24 k-points, bands at 5 k-points) to 25 s (54 k-points, bands at 4 k-points) on 4 vCPUs (AMD EPYC), summing to 60 s.", "Our DFT code, HSE06 single point (16 atoms, 3×3×3 k-mesh): 69 s on 16 vCPUs (AMD EPYC).", "Our DFT code, r²SCAN DFPT Γ-point phonons, permittivity and Born charges with their ground state (16 atoms, 24 k-points, further k-points of its own for the field's response): 83 s on 16 vCPUs (AMD EPYC).", "pydefect, finite-size charge corrections, 21 runs: 2 to 3 s each on 4 vCPUs, summing to 54 s.", "Its runs, timed or not, include those on the perfect crystal, and the semilocal search for the defect's structures."]}}